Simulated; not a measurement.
{"formula": "Ba5(BO3)3F", "space_group": "Pnma", "property": "orbital make-up of the electronic states", "method": {"name": "r²SCAN, with Löwdin's projections of the states", "program": "our DFT code", "known_error": "In our tests on 61 crystals, our DFT code and VASP agreed within 0.05 eV on a centre and 1 point on a share nine times in ten, but another choice of orbitals often changes a share by 10 to 60% of itself, and typically moves a centre by 0.1 eV, or by 0.3 for an early metal's d and 0.7 for a metal's p."}, "notes": ["Our DFT code projects the states on free atoms' orbitals, made orthogonal by Löwdin's method, and our own script averages over energy, so counts and shares are approximate.", "A shell's centre is the mean energy of the middle 80% of its filled states, over all its element's atoms, and its marks are the means around their 10% and 90% points. Its count includes its share of the bonds, so a formally empty shell has one too.", "What a shell has below the lowest energy that is counted, as in the 2s bands of N, O and F, is left out, so its count can be short.", "Energies are from the valence-band top, and states are counted down to −12 eV, or −17 for Ba 5p. A shell may have gaps between its marks, so its centre is a mean and needn't be a level. Weight in a distant band can pull a mark far out, and the centre too.", "The shares of the highest filled and the lowest empty state are means over any states that are degenerate with them. Those within 0.3 eV can differ, since a flatter band nearby can outweigh that state.", "The empty d shell of Ba is projected on for the shares, and not for the counts.", "The d shell of Ba is wide enough to take in part of the neighbours' states, so its weight in the filled states can be too high.", "These states are calculated without spin–orbit coupling, which would split Ba 5p.", "The remaining notes are on the crystal's structure and ground state.", "The gap in r²SCAN is typically 20 to 30% too narrow, by our tests."], "caution": "Some of these results are doubtful; see the notes after them.", "values": {"filled_shells": {"Ba 5p": {"electrons_per_atom": 5.9, "centre_eV": -10.71, "lower_mark_eV": -11.1, "upper_mark_eV": -9.4}, "B 2p": {"electrons_per_atom": 1.1, "centre_eV": -3.76, "lower_mark_eV": -5.7, "upper_mark_eV": -3.2}, "O 2p": {"electrons_per_atom": 5.2, "centre_eV": -2.22, "lower_mark_eV": -4.8, "upper_mark_eV": -0.5}, "F 2p": {"electrons_per_atom": 5.8, "centre_eV": -3.11, "lower_mark_eV": -3.6, "upper_mark_eV": -3.0}}, "shares_within_0.3_eV_of_the_valence_band_top_percent": {"O 2p": 93, "Ba 5d": 5, "the rest": 2}, "shares_within_0.3_eV_of_the_conduction_band_bottom_percent": {"Ba 5d": 30, "O 2p": 4, "B 2p": 1, "the rest": 65}, "shares_of_the_highest_filled_state_percent": {"O 2p": 92, "Ba 5d": 4, "the rest": 3}, "shares_of_the_lowest_empty_state_percent": {"Ba 5d": 23, "O 2p": 2, "the rest": 74}}, "structure": {"cell": {"a": 7.634, "b": 14.835, "c": 10.304}, "sites": [["Ba", "4c", 0.2125, 0.25, 0.021], ["Ba", "8d", 0.0258, 0.6103, 0.2525], ["Ba", "8d", 0.2463, 0.1194, 0.3739], ["B", "4c", 0.2212, 0.25, 0.6145], ["B", "8d", 0.1986, 0.0403, 0.0602], ["O", "4c", 0.067, 0.25, 0.5452], ["O", "4c", 0.2194, 0.25, 0.7493], ["O", "4c", 0.3801, 0.25, 0.5507], ["O", "8d", 0.0919, 0.0892, 0.1429], ["O", "8d", 0.2211, 0.0374, 0.6048], ["O", "8d", 0.2252, 0.0681, 0.9332], ["F", "4c", 0.3958, 0.25, 0.2356]], "relaxed_in": "r²SCAN", "starting_structure": "a measured one from the Crystallography Open Database"}, "ground_state": {"method": "r²SCAN", "program": "our DFT code", "energy_above_hull_meV_per_atom": 0, "magnetic_order": "none"}, "notes_on_the_results": {"notes": ["The highest energy at which Ba 5p holds most of the states is −10.21 eV, and the next band begins 4.65 eV above that.", "The rest of the states lies in shells that aren't named, such as most elements' outer s, or in no orbital, as between the atoms. At the conduction-band bottom it is so large that the named shells are a poor description. Most metals' empty p shells aren't projected on, so their neighbours' counts and shares take in part of that weight."]}, "run_times": {"this_property": ["Our DFT code, r²SCAN single point with density of states, 2 runs (72 atoms, 36 k-points, 192-point k-mesh for the density of states): 7.7 to 8.8 min each on 16 vCPUs (AMD EPYC).", "Of these, the runs added for the analysis of the shells (methods run: r²SCAN) used 2.0 vCPU-hours.", "Of these, the runs added for the analysis of the band edges (methods run: r²SCAN) used 2.3 vCPU-hours.", "A calculation may also rest on runs that weren't added for it."]}}